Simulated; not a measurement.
{"formula": "Ti6Pt5Cu", "space_group": "C2/m", "property": "plasma frequency and Fermi velocity", "method": {"name": "r²SCAN", "program": "The DFT code and BoltzTraP2 26.3.1", "known_error": "In our tests on 28 metals, its plasma frequencies missed the measured ones by 13% in the median and were mostly too high, most of all in the magnets Fe and FeSn, at 1.7 and 2.6 times the measured."}, "notes": ["BoltzTraP2 interpolated the bands from 10226 irreducible k-points. The sums over the Fermi surface are at 300 K, without spin–orbit coupling. The plasma frequency is Drude's, unscreened. All electrons are taken to have one mean free path λ, which isn't calculated. Correlations that make electrons heavier are left out.", "These are the figures of the magnetic order that is given, and can change much with that order.", "The remaining notes are on the crystal's structure and ground state.", "r²SCAN can give a metal moments that are too large, or that the real one lacks, and can choose the wrong order."], "structure": {"cell": {"a": 13.622, "b": 5.615, "c": 4.771, "beta": 91.41}, "sites": [["Ti", "4g", 0, 0.2508, 0], ["Ti", "8j", 0.1673, 0.2504, 0.6628], ["Pt", "2c", 0, 0, 0.5], ["Pt", "4i", 0.1656, 0, 0.1651], ["Pt", "4i", 0.3371, 0, 0.8358], ["Cu", "2d", 0, 0.5, 0.5]], "relaxed_in": "r²SCAN", "starting_structure": "a calculated one from the Alexandria database"}, "values": {"plasma_frequency_eV": 3.74, "rms_fermi_velocity_1e5_m_per_s": 3.57, "resistivity_times_mean_free_path_1e-16_ohm_m2": 13.5, "lowest_plasma_frequency_eV": 3.23, "highest_plasma_frequency_eV": 4.25, "resistivity_times_mean_free_path_along_best_axis_1e-16_ohm_m2": 11.3, "resistivity_times_mean_free_path_along_worst_axis_1e-16_ohm_m2": 18.0}, "ground_state": {"method": "r²SCAN", "program": "dft", "energy_above_hull_meV_per_atom": 37, "magnetic_order": "antiferromagnetic"}, "notes_on_the_results": {"notes": ["The plasma frequency is 4.25 eV at 30° from the normal to the ab plane, 3.67 along b and 3.23 at 11° from [10−1], with a root mean square of 3.74. On their own k-mesh, these sums have 0.64 states per eV and atom at the Fermi level.", "The resistivity times λ is 11.3 × 10⁻¹⁶ Ω m² at 30° from the normal to the ab plane, 12.7 along b and 18.0 at 11° from [10−1], with a harmonic mean of 13.5."]}, "run_times": {"this_property": ["r²SCAN single point with band energies, 64 runs (24 atoms, 288 k-points, spin-polarised): from 94 s (bands at 64 k-points) to 7.7 min (bands at 299 k-points) on 16 vCPUs, summing to 3.0 h.", "BoltzTraP2, band interpolation and Boltzmann transport, 4 runs (24 atoms): from 6 s (30 bands, 64 irreducible k-points) to 12 s (32 bands, 1,214 irreducible k-points) on 4 vCPUs, summing to 32 s.", "BoltzTraP2, band interpolation and Boltzmann transport, 2 runs (24 atoms, 32 bands): 50 s (3,588 irreducible k-points) and 5.5 min (10,226 irreducible k-points) on 32 vCPUs.", "Together these used 52 vCPU-hours."]}}